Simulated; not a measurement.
{"formula": "RbBiO2", "space_group": "C2/c", "property": "electric field gradients and quadrupole couplings", "method": {"name": "r²SCAN", "program": "dft", "known_error": "In our tests on 74 crystals, 83 quadrupole couplings of various elements lay typically 10% from the measured ones, and within 25% four times in five, though small ones can be far off."}, "notes": ["The gradients are for atoms at rest. Vzz is the tensor's principal value of largest size. A coupling is the size of eQVzz/h, for the isotope's tabulated quadrupole moment Q (Stone, IAEA, INDC(NDS)-0833, 2021, and for Bi arXiv:2503.19488). The gradients are calculated with harder PAW data than usual, which can change the gradients at elements other than Bi by about a tenth.", "Spin–orbit coupling is left out, which can move the gradients at and beside Bi. In our tests it moved some heavy elements' by next to nothing, and Bi's in Bi₂Se₃ by over half."], "caution": "Some of these results are doubtful; see the notes after them.", "values": {"sites": {"Rb": {"Vzz_1e21_V_per_m2": -5.61, "asymmetry": 0.7, "isotope": "87Rb", "quadrupole_coupling_size_MHz": 18.1, "highest_NQR_line_MHz": 9.75}, "Bi": {"Vzz_1e21_V_per_m2": -64.6, "asymmetry": 0.89, "Vzz_axis": "along b", "isotope": "209Bi", "quadrupole_coupling_size_MHz": 659, "highest_NQR_line_MHz": 102}, "O": {"Vzz_1e21_V_per_m2": 8.0, "asymmetry": 0.41, "isotope": "17O", "quadrupole_coupling_size_MHz": 4.95, "highest_NQR_line_MHz": 1.44}}}, "structure": {"cell": {"a": 8.089, "b": 8.503, "c": 5.982, "beta": 123.83}, "sites": [["Rb", "4e", 0, 0.1345, 0.25], ["Bi", "4e", 0, 0.5971, 0.25], ["O", "8f", 0.1818, 0.4403, 0.2149]], "relaxed_in": "r²SCAN", "starting_structure": "a calculated one from the Materials Project"}, "ground_state": {"method": "r²SCAN", "program": "dft", "energy_above_hull_meV_per_atom": 0, "magnetic_order": "none"}, "notes_on_the_results": {"notes": ["By Löwdin's projections, Bi's p orbital along the axis of Vzz holds 0.83 electrons, and the two across it 0.56 each on average. These counts move charge from anions to cations, so they compare only between sites with like neighbours, and to about 0.03 electron. In our tests such counts followed large changes of a gradient, but not always those of about 10%.", "Where the asymmetry is near 1, Vzz's sign and axis say little.", "The remaining notes are on the crystal's structure and ground state.", "Without spin–orbit coupling, a wide gap in r²SCAN of an oxide of Bi is typically within about 10% of the measured edge of absorption."]}, "run_times": {"this_property": ["r²SCAN single point with electric field gradients (8 atoms, 252 k-points, 800 eV cutoff): 37 s on 4 vCPUs (AMD EPYC).", "r²SCAN single point (8 atoms, 252 k-points): 13 s on 4 vCPUs (AMD EPYC).", "Together these used 3.3 vCPU-minutes."]}}